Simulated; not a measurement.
{"formula": "SrMn3Br8", "space_group": "R-3m", "property": "band gap", "method": {"name": "HSE06, without phonons or spin–orbit coupling", "program": "dft"}, "notes": ["Whether the gap is direct is judged in the zone of the magnetic cell, which is twice as large as the crystal's primitive cell and folds its bands.", "Excitations within a partly filled d shell can absorb light far below this gap.", "The remaining notes are on the crystal's structure and ground state.", "r²SCAN+U+rVV10 can choose the wrong magnetic order, or give one to a crystal that really has none."], "values": {"band_gap_eV": 4.47, "gap_type": "direct", "least_direct_gap_eV": 4.47, "sizes_of_the_largest_moments_within_atomic_spheres_μB": {"Mn": 4.59}}, "structure": {"cell": {"a": 8.063, "c": 18.76}, "sites": [["Sr", "3a", 0, 0, 0], ["Mn", "9e", 0.5, 0, 0], ["Br", "6c", 0, 0, 0.2533], ["Br", "18h", 0.152, 0.848, 0.5846]], "relaxed_in": "r²SCAN+U+rVV10 (U = 1.7 eV on Mn)", "starting_structure": "a calculated one from the Alexandria database"}, "ground_state": {"method": "r²SCAN+U+rVV10", "program": "dft", "energy_above_hull_meV_per_atom": 50, "band_gap_eV": 3.83, "magnetic_order": "antiferromagnetic"}, "notes_on_the_results": {"notes": ["The remaining notes are on the crystal's structure and ground state.", "The crystal's relaxation began in space group C2/m with 12 atoms in the primitive cell, and ended within 0.03 Å of the higher symmetry of space group R-3m."], "on_the_method": {"known_error": "We have no test on such salts of divalent manganese, and in our tests on ten ionic halides without moments, to which it gave 4 to 6 eV, HSE06 was 1.1 to 2.6 eV narrower than the measured band gap."}}, "run_times": {"this_property": ["HSE06 single point with band energies (24 atoms, 15 k-points, bands at 5 k-points, spin-polarised): 54 s on 32 vCPUs (Intel Xeon)."]}}